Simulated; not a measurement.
{"formula": "AgSn2Bi", "space_group": "P4/mmm", "property": "Mössbauer parameters", "of": {"nucleus": "119Sn"}, "method": {"name": "r²SCAN+rVV10", "program": "dft", "known_error": "In our tests its isomer shifts missed 27 measured ones by 0.12 mm/s on average, and its splittings were typically a quarter off, and too large for tin(II)."}, "notes": ["The parameters are for atoms at rest. Velocities are for the γ ray of 23.87 keV. The splitting has the sign of eQVzz, for the excited level's tabulated quadrupole moment Q of −132 mb (Stone, IAEA, INDC(NDS)-0833, 2021).", "The isomer shift is against CaSnO₃ or SnO₂, from the density at the nucleus by a straight line that is fitted to the measured shifts of 27 sites. How well it ranks similar crystals hasn't been tested.", "Spin–orbit coupling is left out, which can move the gradients at and beside Sn and Bi. In our tests it moved some heavy elements' by next to nothing, and Bi's in Bi₂Se₃ by over half."], "structure": {"cell": {"a": 3.242, "c": 9.622}, "sites": [["Ag", "1a", 0, 0, 0], ["Sn", "2h", 0.5, 0.5, 0.2081], ["Bi", "1b", 0, 0, 0.5]], "relaxed_in": "r²SCAN+rVV10", "starting_structure": "a calculated one from the Alexandria database"}, "values": {"sites": {"Sn": {"isomer_shift_mm_per_s": 2.85, "quadrupole_splitting_mm_per_s": -0.08, "Vzz_1e21_V_per_m2": 1.01, "asymmetry": 0, "Vzz_axis": "along c"}}}, "ground_state": {"method": "r²SCAN+rVV10", "program": "dft", "energy_above_hull_meV_per_atom": 177, "magnetic_order": "none"}, "notes_on_the_results": {"notes": ["At Sn, a coarser mesh of k-points changes the quadrupole splitting by 0.01 mm/s.", "By Löwdin's projections, Sn's valence shell holds 1.72 s and 2.52 p electrons, of which the p orbital along the axis of Vzz holds 0.87 electrons, and the two across it 0.82 each on average. These counts move charge from anions to cations, so they compare only between sites with like neighbours, and to about 0.03 electron. In our tests an imbalance of under 0.2 electron followed the gradient poorly. In a few test crystals an s electron was worth about +3.6 mm/s of shift, and a p electron −0.4."]}, "run_times": {"this_property": ["r²SCAN+rVV10 single point with electric field gradients, 2 runs (4 atoms): 20 s (3,888 k-points) and 26 s (10,000 k-points) on 16 vCPUs (Intel Xeon).", "r²SCAN+rVV10 single point (4 atoms, 2,000 k-points): 12 s on 4 vCPUs (AMD EPYC).", "Together these used 13 vCPU-minutes."]}}